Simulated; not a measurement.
{"formula": "Rb2MnU3O12", "space_group": "R-3m", "property": "band gap", "method": {"name": "HSE06, without phonons or spin–orbit coupling, but for the values that name the coupling", "program": "dft", "known_error": "In our tests on 44 magnetic insulators of 3d metals, HSE06 missed the measured gap, mostly an edge of absorption, by 0.7 eV on average, and was usually too wide."}, "notes": ["Whether the gap is direct is judged in the zone of the magnetic cell, which is twice as large as the crystal's primitive cell and folds its bands.", "Excitations within a partly filled d shell can absorb light far below this gap.", "That is with the moments along c, and is only an estimate, since a magnet's band edges may be other states in the two methods.", "The remaining notes are on the crystal's structure and ground state.", "r²SCAN+U can choose the wrong magnetic order, or give one to a crystal that really has none."], "caution": "The crystal's structure or ground state is in some doubt; see the notes after the results.", "structure": {"cell": {"a": 7.826, "c": 17.489}, "sites": [["Rb", "6c", 0, 0, 0.3679], ["Mn", "3a", 0, 0, 0], ["U", "9d", 0.5, 0, 0.5], ["O", "18h", 0.1153, 0.8847, 0.9397], ["O", "18h", 0.128, 0.872, 0.1989]], "relaxed_in": "r²SCAN+U (U = 1.7 eV on Mn and 1 eV on uranium)", "starting_structure": "a calculated one from the Alexandria database"}, "values": {"band_gap_eV": 3.0, "gap_type": "indirect", "least_direct_gap_eV": 3.15, "band_gap_with_spin_orbit_eV": 2.63, "sizes_of_the_largest_moments_within_atomic_spheres_μB": {"Mn": 2.61}}, "ground_state": {"method": "r²SCAN+U", "program": "dft", "energy_above_hull_meV_per_atom": 45, "band_gap_eV": 1.99, "band_gap_with_spin_orbit_eV": 1.62, "magnetic_order": "antiferromagnetic", "kind_of_order_is_decided_in_this_method": false}, "notes_on_the_results": {"notes": ["The gap with spin–orbit coupling is HSE06's, less the 0.37 eV that the coupling takes from the gap in r²SCAN+U on this structure.", "The remaining notes are on the crystal's structure and ground state.", "The magnetic order is undecided, since the lowest states are too close to rank with confidence. The spins lie 7.4 Å or more apart and hardly couple, so they would be paramagnetic at all but the lowest temperatures.", "The ground state's band edges weren't searched for again with spin–orbit coupling, so its gap with that may be too wide."]}, "run_times": {"this_property": ["HSE06 single point with band energies (36 atoms, 15 k-points, bands at 6 k-points, spin-polarised): 8.6 min on 32 vCPUs (Intel Xeon)."]}}